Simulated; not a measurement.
{"formula": "Ni3Pt", "space_group": "Pmmm", "property": "magnetocrystalline anisotropy and orbital moments", "method": {"name": "r²SCAN with spin–orbit coupling, in the projected form, by second variation, summed by tetrahedra", "program": "dft", "known_error": "On 20 ferromagnetic metals in our tests, given their measured structures and orders, it had the measured easy direction for 16 and the anisotropy constant within a factor of two for 10, but another order can reverse its sign. r²SCAN has no unique form for spins that can tilt. On 60 random magnets with small cells, in the DFT code but with smearing, older PAW data and coarser k-meshes, the spin–orbit part in its multicollinear form, which we trust less, differed from the projected form's by a median of 21%, and had the other sign for 6. In the projected form, second variation came within 10% of self-consistent runs for 56 of the 58 of those that had both."}, "notes": ["The anisotropy field is 2K/M, the magnetic hardness is √(K/μ₀M²), and the bound on the energy product is for a coercivity as large as that field.", "With so heavy an element, second variation can be a third off a self-consistent result.", "The anisotropy is for 0 K, and includes the dipolar energy. We haven't tested the orbital moments against measurements.", "An element's sites are numbered as they come in the structure.", "The remaining notes are on the crystal's structure and ground state.", "r²SCAN can give a metal moments that are too large, or that the real one lacks, and can choose the wrong order."], "structure": {"cell": {"a": 2.622, "b": 3.531, "c": 5.146}, "sites": [["Ni", "1a", 0, 0, 0], ["Ni", "2t", 0.5, 0.5, 0.2346], ["Pt", "1c", 0, 0, 0.5]], "relaxed_in": "r²SCAN", "starting_structure": "a calculated one from the Alexandria database"}, "values": {"anisotropy_constant_MJ_per_m3": 4.42, "anisotropy_energy_meV_per_magnetic_atom": 0.44, "easy_axis": "c", "hard_axis": "a", "direction_is_clear_of_the_k_point_error": true, "anisotropy_field_T": 16, "magnetic_hardness_parameter": 3.43, "bound_on_the_energy_product_kJ_per_m3": 94, "spin_magnetisation_T": 0.69, "orbital_moments_μB": {"spins along c": {"Ni1": 0.066, "Ni2": 0.028, "Pt": 0.106}, "spins along b": {"Ni1": 0.037, "Ni2": 0.051, "Pt": 0.1}}}, "measured": ["Measured on Ni0.75Pt0.25 (alloy): saturation moment per atom 0.44 μB."], "ground_state": {"method": "r²SCAN", "program": "dft", "energy_above_hull_meV_per_atom": 34, "magnetic_order": "ferromagnetic"}, "notes_on_the_results": {"notes": ["Spin–orbit coupling is added to the collinear state by second variation. In r²SCAN the spin moments within atomic spheres are Ni1 0.88, Ni2 0.90, Pt 0.37 μB. The magnetic atoms are taken to be those of Ni1 and Ni2.", "The easiest direction is c. Spins along b cost 0.44 meV per magnetic atom more, and along a, the hardest, 0.48. The barrier between the first two is K = 4.42 MJ/m³, to within about 0.31 from the k-points and how they are summed.", "In meV per magnetic atom, the energy along b less that along c is made of +0.41 from spin–orbit coupling in second variation with smearing, +0.03 from removing the smearing and +0.00 from the dipolar fields between the atoms (without a sample's shape). Half the change in each element's spin–orbit energy is Ni −0.16, Pt +0.57. That splits what two elements cause together equally between them, and would add up to the first part if second order were exact.", "Orbital moments are means over a site's atoms, projected on orthogonalised (Löwdin) atomic orbitals, in second variation, and positive where parallel to the atom's spin.", "The dipolar part is summed over the spin density of the run without spin–orbit coupling. It leaves out each atom's field on itself, taking an atom to be all the points that lie nearest to it.", "In its projected form, r²SCAN sees the spin density only along the direction that is being tested, so a tilt of the spins away from that direction has no exchange field.", "The finest k-mesh has 20,736 points. The directions' energies are summed on it by tetrahedra, which have no smearing but converge more slowly with the k-mesh. The density, the spin and orbital moments and the elements' shares have a Gaussian smearing of 0.1 eV. The PAW data and the cutoff, of 627 eV, are the defaults of the DFT code.", "The remaining notes are on the crystal's structure and ground state.", "The crystal lies 34 meV per atom above another structure of this formula, one from the Materials Project in space group Pm-3m."]}, "run_times": {"this_property": ["r²SCAN single point (4 atoms, 768 k-points, spin-polarised): 72 s on 4 vCPUs (Intel Xeon).", "NumPy and SciPy, dipolar sum over the spin density: 3 s on 4 vCPUs (Intel Xeon).", "r²SCAN single point with force-theorem magnetic anisotropy, continued from the converged state, 2 runs (4 atoms, 768 k-points, spin-polarised): 6.5 min (6,144-point k-mesh for the non-self-consistent bands) and 13 min (20,736-point k-mesh for the non-self-consistent bands) on 4 vCPUs (Intel Xeon).", "Together these used 82 vCPU-minutes."]}}